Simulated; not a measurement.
{"formula": "CaLaSn6", "space_group": "P4/mmm", "property": "optical response and colour of a metal", "method": {"name": "r²SCAN", "program": "dft", "known_error": "In our tests on 21 metals, its reflectance near 633 nm missed the measured one by 4 percentage points in the median, but by 19 to 28 in copper, TiN and AuAl₂, and in an earlier test by 38 in VN."}, "notes": ["The spectrum is that of independent particles, without local fields or spin–orbit coupling. The free electrons' damping isn't calculated, but taken as 0.1 eV. The transitions between bands are smeared by 0.1 eV, and their lifetimes, which would smooth peaks and dips, are left out.", "A reflectance is a flat surface's at normal incidence, and the colour is that of its mirror reflection in daylight. They and ε are means over polarisations. The film is free-standing and has that mean ε, and the sunlight is AM1.5G. The sphere is far smaller than the wavelength, and a value for a range is a mean over photon energy.", "r²SCAN misplaces the f levels of La, so the transitions from or to them are unreliable.", "The lowest plasmon is taken as the first energy at which ε₁ rises through zero with an ε₂ under 2, or under 5 if that zero is sharp. The strongest peak of energy loss can lie far higher. Over 8 eV ε₁ often grazes zero, so the plasmon can be many eV wide, and another zero could have counted. Its energy hasn't been tested against measurement.", "The remaining notes are on the crystal's structure and ground state.", "r²SCAN puts grey tin, the reference for Sn, about 0.1 eV per atom too far below white tin, the metal (against the real difference in Mehl et al., arXiv:2010.07168). So a metal's formation energy can be about 0.1 eV too high for each Sn atom, as our fit to measured intermetallics also finds, with a wide scatter. That changes its energy above the hull only where elemental Sn is a competing phase."], "values": {"unscreened_plasma_energy_of_free_electrons_eV": 6.17, "least_unscreened_plasma_energy_over_polarisations_eV": 6.02, "polarisation_of_plasmon_and_onset": "none, as they are those of the mean ε", "lowest_plasmon_eV": 13.34, "interband_onset_eV": null, "reflectance_percent": {"450 nm": 70, "550 nm": 77, "633 nm": 79, "650 nm": 79}, "permittivity_at_633_nm": {"ε1": -24, "ε2": 21}, "interband_ε2": {"0.5 eV": 92, "0.75 eV": 82, "1 eV": 73, "1.25 eV": 49, "1.5 eV": 38, "2 eV": 20, "3 eV": 9.9, "5 eV": 5.7}, "plasmonic_quality_−ε1/ε2_at_633_nm": 1.1, "colour_CIELAB": {"L*": 90, "a*": 0, "b*": 5, "C*": 5}, "sunlight_absorbed_by_an_opaque_piece_percent": 22, "daylight_through_a_10_nm_film_percent": 20, "width_of_hyperbolic_range_eV": 0.0, "absorption_of_a_small_sphere_in_water_um2_per_um3": {"400 to 700 nm": 12, "700 to 1350 nm": 2.1}, "mean_interband_ε2_from_800_to_2500_nm": 66}, "structure": {"cell": {"a": 4.76, "c": 9.58}, "sites": [["Ca", "1a", 0, 0, 0], ["La", "1b", 0, 0, 0.5], ["Sn", "1c", 0.5, 0.5, 0], ["Sn", "1d", 0.5, 0.5, 0.5], ["Sn", "4i", 0, 0.5, 0.2446]], "relaxed_in": "r²SCAN", "starting_structure": "a calculated one from the Alexandria database"}, "ground_state": {"method": "r²SCAN", "program": "dft", "energy_above_hull_meV_per_atom": 28, "magnetic_order": "none"}, "notes_on_the_results": {"notes": ["The free electrons' plasma energy is 6.17 eV (6.0 across c and 6.5 along c). With the transitions between bands, the lowest plasmon lies at 13.34 eV, where the mean ε₁ rises through zero and ε₂, with the free electrons' part, is 0.20.", "The mean ε₂ of the transitions between bands is already over 1 at 0.3 eV, the lowest energy that is looked at, so no onset is given. A clear window, in which it stays under 1 just above the plasmon, is looked for only where the plasmon lies under 5 eV.", "The absorption of a small sphere of it in water has no strong, clear peak between 0.5 and 5 eV, but rises to 89 μm² per μm³ by 5 eV. The sphere's plasmon needs ε₁ near −3.5 and a small ε₂."]}, "run_times": {"this_property": ["r²SCAN single point with independent-particle optics (8 atoms, 294 k-points, 147-point k-mesh for the optics, 131 bands, k·p interpolation between the k-points): 84 s on 4 vCPUs (AMD EPYC)."]}}